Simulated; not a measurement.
{"formula": "TiNb2O7", "space_group": "Cm", "property": "Seebeck coefficient against doping and temperature", "of": {"carriers": "holes"}, "method": {"name": "Boltzmann equation at a constant relaxation time, on HSE06's bands with spin–orbit coupling, as our own script fitted them to its levels and r²SCAN's", "program": "The DFT code and BoltzTraP2 26.3.1", "known_error": "In our only tests with gaps over 1 eV in r²SCAN, on three oxides and TiCoSb, whose gaps reach 2.2 eV, it fell short of all 14 measured coefficients, typically by a third. Our checks add no k-points between the lines that a note describes, so a value can occasionally be off by several times what they show, above all where many bands cross near an edge, as in a supercell."}, "notes": ["Each mass is that of one parabolic band with as many holes and the same conductivity or Seebeck coefficient.", "While one sign of carrier conducts, the coefficient depends on how the relaxation time changes with energy, and not on its length. The second set of values has scattering in proportion to the density of states, which in doped crystals missed measurements by more, nearly always falling short, and sometimes had the wrong sign.", "Doping only moves the Fermi level in the static crystal's bands, which is crude at 10²¹ per cm³. Phonon drag and polarons are left out, and whether the crystal can be so doped or so heated isn't calculated.", "The remaining notes are on the crystal's structure and ground state.", "The gap in r²SCAN is typically 20 to 30% too narrow, by our tests."], "caution": "Some of these results are doubtful; see the notes after them.", "values": {"net_doping_per_cm3": [1e+18, 1e+19, 1e+20, 1e+21], "seebeck_coefficient_microvolt_per_K": {"300 K": [780, 582, 382, 170], "600 K": [801, 602, 403, 195], "900 K": [817, 619, 420, 215]}, "seebeck_coefficient_with_scattering_by_density_of_states_microvolt_per_K": {"300 K": [811, 612, 413, 203], "600 K": [827, 629, 429, 218], "900 K": [840, 641, 442, 235]}, "seebeck_coefficient_by_axis_microvolt_per_K": {"best conducting": {"300 K": [780, 582, 382, 170], "600 K": [801, 602, 403, 195], "900 K": [817, 619, 420, 215]}, "second": {"300 K": [null, null, null, null], "600 K": [null, null, null, null], "900 K": [null, null, null, null]}, "third": {"300 K": [null, null, null, null], "600 K": [null, null, null, null], "900 K": [null, null, null, null]}}, "conductivity_over_relaxation_time_1e18_per_ohm_m_s": {"300 K": [0.0028, 0.028, 0.28, 3.2], "600 K": [0.0034, 0.034, 0.34, 3.6], "900 K": [0.0036, 0.036, 0.36, 3.8]}, "conductivity_over_relaxation_time_by_axis_1e18_per_ohm_m_s": {"best conducting": {"300 K": [0.0082, 0.082, 0.84, 9.5], "600 K": [0.01, 0.1, 1.0, 11], "900 K": [0.011, 0.11, 1.1, 11]}, "second": {"300 K": [null, null, null, null], "600 K": [null, null, null, null], "900 K": [null, null, null, null]}, "third": {"300 K": [null, null, null, null], "600 K": [null, null, null, null], "900 K": [null, null, null, null]}}, "fermi_level_below_the_valence_band_top_eV": {"300 K": [-0.18, -0.12, -0.06, 0.01], "600 K": [-0.39, -0.27, -0.15, -0.01], "900 K": [-0.6, -0.42, -0.24, -0.04]}, "conductivity_mass_in_electron_masses": {"300 K": [10, 10, 10, 8.9], "600 K": [8.4, 8.4, 8.3, 7.9], "900 K": [7.8, 7.8, 7.7, 7.5]}, "seebeck_mass_in_electron_masses": {"300 K": [9.2, 9.2, 9.0, 7.4], "600 K": [5.4, 5.4, 5.3, 4.6], "900 K": [4.1, 4.1, 4.0, 3.6]}, "highest_power_factor_over_relaxation_time_1e10_W_per_m_K2_s": {"300 K": 9.2, "600 K": 14, "900 K": 17}, "doping_at_that_power_factor_per_cm3": {"300 K": 9e+20, "600 K": 1e+21, "900 K": 1e+21}, "seebeck_coefficient_at_that_power_factor_microvolt_per_K": {"300 K": 178, "600 K": 195, "900 K": 215}, "gap_of_these_bands_eV": 2.79}, "structure": {"cell": {"a": 20.539, "b": 3.77, "c": 12.015, "beta": 120.13}, "sites": [["Ti", "2a", 0, 0, 0], ["Ti", "2a", 0.0789, 0, 0.6451], ["Ti", "2a", 0.2908, 0, 0.3643], ["Nb", "2a", 0.11, 0, 0.3649], ["Nb", "2a", 0.1818, 0, 0.0055], ["Nb", "2a", 0.7069, 0, 0.6413], ["Nb", "2a", 0.8213, 0, 0.0083], ["Nb", "2a", 0.892, 0, 0.6343], ["Nb", "2a", 0.9248, 0, 0.3746], ["O", "2a", 0.0259, 0, 0.4222], ["O", "2a", 0.048, 0, 0.1972], ["O", "2a", 0.0995, 0, 0.0188], ["O", "2a", 0.1261, 0, 0.815], ["O", "2a", 0.1736, 0, 0.6023], ["O", "2a", 0.2067, 0, 0.3805], ["O", "2a", 0.2504, 0, 0.1974], ["O", "2a", 0.2936, 0, 1.003], ["O", "2a", 0.3708, 0, 0.5817], ["O", "2a", 0.4037, 0, 0.3845], ["O", "2a", 0.4991, 0, -0.0004], ["O", "2a", 0.598, 0, 0.6291], ["O", "2a", 0.6261, 0, 0.4234], ["O", "2a", 0.7103, 0, 0.0074], ["O", "2a", 0.7526, 0, 0.8136], ["O", "2a", 0.7898, 0, 0.6196], ["O", "2a", 0.8264, 0, 0.4044], ["O", "2a", 0.8776, 0, 0.1976], ["O", "2a", 0.9014, 0, 0.9899], ["O", "2a", 0.9494, 0, 0.8037], ["O", "2a", 0.9754, 0, 0.5872]], "relaxed_in": "r²SCAN", "starting_structure": "a calculated one from the Materials Project"}, "ground_state": {"method": "r²SCAN", "program": "dft", "energy_above_hull_meV_per_atom": 24, "magnetic_order": "none"}, "notes_on_the_results": {"notes": ["The holes are so heavy that they may hop rather than move in bands, which the calculation assumes.", "The bands are r²SCAN's, corrected by a fit to HSE06's own levels at 36 k-points. Near the edges the fit misses a point that is left out of it by about 2 meV, on average.", "The bands have a gap of 2.79 eV, against a gap of 1.90 eV in r²SCAN with spin–orbit coupling.", "Within 0.3 eV of their top, the valence bands have maxima at Γ (one valley), at the zone-boundary point k = (1, 0, −0.5) (one valley, 0.03 eV lower) and at Γ (one valley, 0.25 eV lower). Here k is in the reciprocal axes of the conventional cell. Valleys with a barrier of under 15 meV between them count as one. Where two bands cross, the interpolation can make the crossing look like a valley.", "The sums count the calculated bands' states within 1.2 eV of the band edges, with BoltzTraP2's limit on the Fermi function's argument (fd._FD_XMAX) set to 60. For the second set, our script finds the mean squared velocity at each energy in bins of 0.005 meV, on up to eight randomly shifted k-meshes.", "BoltzTraP2 interpolated the bands from 313 k-points that symmetry leaves distinct, and misses further points near the edges by about 1 meV. The crystal's lattice planes lie up to 10.4 Å apart, so each k-point near a band edge was put on a line of 12 across the zone, at right angles to those planes. As a check, the sums were repeated with lines of half as many, and with a Fourier series that is smoother from one line to the next, each time with other random shifts. That changes the given tables of Seebeck coefficients and conductivities by 4% or less, with a coefficient's size taken as at least 86 μV/K and at most 500. The values along an axis are null wherever it conducts under 2% as well as the best, since the fit's errors of a few meV can exceed the bands' own dispersion along it.", "The values without an axis are for grains of all orientations side by side. In so low a symmetry the axes are the conductivity's principal ones, which are found anew at each doping and temperature. It can conduct under 5% as well along the second and along the third as it does at best, so the coefficient there is of little use.", "The highest power factor is sought among the dopings of 10¹⁷ to 10²¹ per cm³ that give the coefficient the carriers' own sign, and leave the Fermi level within 0.5 eV of the gap. At 600 and 900 K it is still rising at one of those limits.", "The remaining notes are on the crystal's structure and ground state.", "Another structure of this formula, one from the Materials Project in space group P1, lies 19 meV per atom below the crystal."]}, "run_times": {"this_property": ["r²SCAN+SOC single point with band energies, 7 runs (30 atoms, 24 k-points): from 32 s (bands at 6 k-points) to 1.8 min (bands at 36 k-points) on 16 vCPUs (AMD EPYC), summing to 9.4 min.", "Gaussian-process model of a hybrid's correction to the bands, 3 runs: 2 s each on 4 vCPUs (AMD EPYC), summing to 6 s.", "HSE06+SOC single point with band energies, 5 runs (30 atoms, 12 k-points, bands at 6 k-points, light settings): 2.9 to 3.4 min each on 32 vCPUs (AMD EPYC), summing to 16 min.", "r²SCAN+SOC single point with band energies, 4 runs (30 atoms, 24 k-points): from 82 s (bands at 51 k-points) to 5.0 min (bands at 50 k-points) on 16 vCPUs (Intel Xeon), summing to 12 min.", "BoltzTraP2, band interpolation and Boltzmann transport, 3 runs (30 atoms, 22 bands): from 20 s (313 irreducible k-points) to 23 s (199 irreducible k-points) on 4 vCPUs (AMD EPYC), summing to 64 s.", "BoltzTraP2, band interpolation and search for valleys (30 atoms, 22 bands, 118 irreducible k-points): 6 s on 4 vCPUs (AMD EPYC).", "Together these used 14 vCPU-hours."]}}